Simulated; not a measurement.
{"formula": "RbTi2Br9", "space_group": "P2/c", "property": "point defect", "of": {"defect": "Rb vacancy"}, "method": {"name": "r²SCAN+rVV10 supercell at one k-point, searched from several starting structures in PBEsol, corrected for its size, and set against HSE06's band edges", "program": "VASP 6.6.1, with our DFT code for the band edges and the permittivity, and pydefect 0.10.1 for the correction", "known_error": "This sort of defect wasn't checked systematically, but donors' levels deeper than 0.1 eV were 0.4 eV from measured ones on average, and anion vacancies' 0.6 eV, and localised holes were up to 0.8 eV too deep; formation energies were 0.5 eV off for Schottky and Frenkel pairs, nearly all in halides, and a like calculation of neutral oxygen vacancies was 0.8 eV off."}, "notes": ["Charges from +1 to −1 were calculated, in a supercell of 48 atoms whose images lie 11.6 Å apart. There, at one mean-value k-point, away from Γ, VASP relaxed six defect structures with PBEsol, and then, with r²SCAN+rVV10, the best at each charge that the defect held. A relaxation stops, often at its first step in the second functional, once it is predicted to gain under 4 meV more in the first or 8 meV in the second, and that gain is counted. One that runs out of steps may have up to 50 meV left. The size correction (after Kumagai and Oba) uses a static permittivity of 6.6 to 10.7 by axis.", "The remaining notes are on the crystal's structure and ground state.", "The gap of a halide in r²SCAN+rVV10 is typically 25 to 35% too narrow, by our tests."], "caution": "Some of these results are doubtful; see the notes after them.", "values": {"host_band_gap_eV": 2.69, "stable_charges": [0, -1], "further_charges_may_be_stable": true, "transition_levels": [{"charges": "0/-1", "above_valence_band_eV": 0.77, "below_conduction_band_eV": 1.93, "kind": "hole localised at the defect"}], "formation_energy_with_fermi_level_at_valence_band_top_eV": {"0": 1.61, "-1": 2.38}, "formation_energy_with_fermi_level_in_mid_gap_eV": 1.03, "growth_for_these_energies": {"chemical_potentials_from_elements_at_0_K_eV": {"Rb": -3.42}, "in_equilibrium_with": ["the phases into which the crystal would decompose, in its place", "solid Rb₂TiBr₆ (structure by analogy)", "solid TiBr₄ (structure by analogy)", "solid TiBr₃ from the Materials Project"]}, "unpaired_electrons": {"0": 1, "-1": 0}, "capture_of_a_carrier": {"charge_before": 0, "captures": "electron", "zero_phonon_line_eV": 1.93, "relaxation_energy_eV": 0.86, "mean_phonon_energy_meV": 22, "huang_rhys_factor": 39.7, "classical_barrier_to_nonradiative_capture_eV": 0.33, "emission_peak_if_radiative_eV": 1.07, "emission_width_at_300_K_eV": 0.51}}, "structure": {"cell": {"a": 9.571, "b": 6.518, "c": 12.564, "beta": 113.09}, "sites": [["Rb", "2e", 0, 0.0856, 0.25], ["Ti", "4g", 0.3233, 0.245, 0.6321], ["Br", "2f", 0.5, 0.4571, 0.25], ["Br", "4g", 0.1067, 0.3985, 0.6534], ["Br", "4g", 0.2036, 0.0782, 0.0553], ["Br", "4g", 0.2944, 0.4022, 0.4541], ["Br", "4g", 0.4112, 0.0904, 0.8443]], "relaxed_in": "r²SCAN+rVV10", "starting_structure": "a guess, made by putting other elements into another crystal's structure, and relaxing or resizing it with learned potentials"}, "ground_state": {"method": "r²SCAN+rVV10", "program": "our DFT code", "energy_above_hull_meV_per_atom": 5, "magnetic_order": "none"}, "notes_on_the_results": {"notes": ["Aligned by the mean electrostatic potential, HSE06's valence-band top lies 0.44 eV below r²SCAN+rVV10's, and its conduction-band bottom 0.43 eV above r²SCAN+rVV10's, whose gap is 1.82 eV with the supercell's settings. Unless it is said below, a deep level stays put while those edges move, so its depth changes by that edge's shift.", "At the level (0/−1) the hole is localised on a pair of Br that were 3.58 Å apart. Its energy is taken from the orbital that it empties, in the distorted cell with that orbital filled, since r²SCAN would spread it out, and moves with the valence-band top from r²SCAN to HSE06. It isn't known whether the defect can turn positive, since no starting structure put a second hole into the first one's distortion.", "At a charge of −1, its 12 nearest Br (at first 3.62 to 3.85 Å away) move by under 0.05 Å on average. At a charge of 0 the defect has the localised hole. It is shared by two Br, which close from 3.58 to 3.05 Å and hold 42% and 35% of its orbital.", "By these energies the crystal can't form from Br₂ at 1000 K and 1 bar (−1.08 eV for Br), so, of the growths that its competing phases allow, the one that needs the least of that gas is taken, whether or not it is the best. These energies put the crystal 5 meV per atom above its competing phases of other formulas, which is within the functional's error, so it is taken as level with them, which narrows the chemical potentials' range or fixes them.", "At a charge of 0 the defect can capture an electron from the conduction-band bottom, which frees 1.93 eV. The atoms then move, by 7.3 amu^½ Å in mass-weighted distance, and give 0.86 eV to phonons, so the emission peaks at 1.07 eV. Of that relaxation, 0.17 eV is the correction for the cell's size, mostly for the ions' polarisation beyond it. The motion and its forces are only those within the cell. By the forces that set off that motion, the phonons' mean energy is 22 meV, and so the Huang–Rhys factor is 40. That makes the band 0.32 eV wide at half its height in the cold, and 0.51 eV at 300 K. The two states' parabolas cross 0.33 eV up, which is the classical barrier to capture without light. Any error in HSE06's gap passes into these energies. Stiff modes rule the phonons' mean energy, so the Huang–Rhys factor is a lower bound. The electron is taken from its band's edge, though by this method it first traps itself in this crystal, by 0.24 eV, which would lower the zero-phonon line by as much. In our tests in GaN, this method's emission peaks were 0.15 to 0.9 eV too low.", "By this method a hole also traps itself in the perfect crystal, by 0.25 eV, so no more than the rest of its depth binds it to the defect.", "With the Fermi level less than 0.32 eV below the conduction-band bottom its energy is below zero, so it would form until it had pushed the Fermi level back.", "HSE06 often makes so wide a gap too narrow, by a few tenths of an eV or, in the widest, by over 2 eV, so levels may lie further from one edge or both than is given, and one just inside the true gap may be missed. The edges' error also passes into the formation energies of charged states, and of those with a shallow or localised carrier."]}, "run_times": {"this_property": ["Our DFT code, r²SCAN single point (24 atoms, 12 k-points): 10 s on 4 vCPUs (Intel Xeon).", "Our DFT code, r²SCAN single point (24 atoms, 60 k-points): 14 s on 16 vCPUs (Intel Xeon).", "Our DFT code, r²SCAN single point with band energies, 4 runs (24 atoms): from 10 s (45 k-points, bands at 4 k-points) to 16 s (12 k-points, bands at 55 k-points) on 16 vCPUs, summing to 54 s.", "Our DFT code, HSE06 single point with band energies (24 atoms, 12 k-points, bands at 3 k-points): 2.4 min on 32 vCPUs (Intel Xeon).", "Our DFT code, r²SCAN DFPT Γ-point phonons, permittivity and Born charges with their ground state (24 atoms, 24 k-points, further k-points of its own for the field's response): 94 s on 16 vCPUs (AMD EPYC).", "pydefect, finite-size charge corrections, 16 runs: 2 to 4 s each on 4 vCPUs, summing to 41 s.", "Its runs, timed or not, include those on the perfect crystal, and any on an element, but not those behind its hull of competing phases."]}}